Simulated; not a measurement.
{"formula": "K2ThSeS2", "space_group": "C2/m", "property": "point defect", "of": {"defect": "Cr on Th's site"}, "method": {"name": "r²SCAN+rVV10 supercell at one k-point, searched from several starting structures in PBEsol, corrected for its size, and set against HSE06's band edges", "program": "VASP 6.6.1, with our DFT code for the band edges and the permittivity, and pydefect 0.10.1 for the correction", "known_error": "Twenty-nine levels of Ti to Cu, nearly all in tetrahedral semiconductors, were 0.2 eV from measured ones on average, but both in gaps of over 3.5 eV were 0.8 too high; formation energies were 0.5 eV off for Schottky and Frenkel pairs, nearly all in halides, and a like calculation of neutral oxygen vacancies was 0.8 eV off."}, "notes": ["Charges from +3 to −4 were calculated, in a supercell of 48 atoms whose images lie 11.7 Å apart. There, at one mean-value k-point, away from Γ, VASP relaxed 51 defect structures with PBEsol, and then, with r²SCAN+rVV10, the best at each charge that the defect held. A relaxation stops, often at its first step in the second functional, once it is predicted to gain under 4 meV more in the first or 8 meV in the second, and that gain is counted. One that runs out of steps may have up to 50 meV left. The size correction (after Kumagai and Oba) uses a static permittivity of 7.9 to 12.6 by axis.", "Only the nearest neighbours are listed, so longer bonds may be left out.", "The remaining notes are on the crystal's structure and ground state.", "The gap in r²SCAN+rVV10 is typically 20 to 30% too narrow, by our tests."], "caution": "Some of these results are doubtful; see the notes after them.", "values": {"stable_charges": null, "transition_levels": null, "formation_energy_with_fermi_level_at_valence_band_top_eV": null, "formation_energy_with_fermi_level_in_mid_gap_eV": null}, "structure": {"cell": {"a": 7.461, "b": 12.997, "c": 7.827, "beta": 109.2}, "sites": [["K", "2a", 0, 0, 0], ["K", "2d", 0, 0.5, 0.5], ["K", "4g", 0, 0.3378, 0], ["Th", "4h", 0, 0.1721, 0.5], ["Se", "4i", 0.2124, 0, 0.7196], ["S", "8j", 0.2424, 0.1845, 0.291]], "relaxed_in": "r²SCAN+rVV10", "starting_structure": "a calculated one, made by putting other elements into a structure from the Materials Project or the Crystallography Open Database and relaxing it with the learned potential PET-OMat"}, "ground_state": {"method": "r²SCAN+rVV10", "program": "our DFT code", "energy_above_hull_meV_per_atom": 6, "magnetic_order": "none"}, "notes_on_the_results": {"notes": ["The band edges are HSE06's, by our DFT code, 3.7 eV apart. Aligned by the mean electrostatic potential, HSE06's valence-band top lies 0.32 eV below r²SCAN+rVV10's, and its conduction-band bottom 0.20 eV above r²SCAN+rVV10's, whose gap is 3.15 eV with the supercell's settings. These values leave out spin–orbit coupling, which narrows the ground state's gap by 0.06 eV. Unless it is said below, a deep level stays put while those edges move, so its depth changes by that edge's shift.", "The defect's levels aren't settled, since at a charge of 0 a run didn't finish or didn't settle.", "The study goes on without counting those runs of the defect, so none of the numbers below is settled. As the Fermi level rises through the gap, the defect's charge goes from +2 to 0, then −1, then −2. (+2/0) lies 0.83 eV above the valence-band top and 2.84 eV below the conduction-band bottom. It takes more than one electron at once, but there the charge +1 lies 0.04 eV higher, so near that a negative U isn't shown. (0/−1) lies 1.11 eV above the valence-band top and 2.55 eV below the conduction-band bottom. (−1/−2) lies 2.92 eV above the valence-band top and 0.75 eV below the conduction-band bottom.", "At a charge of +2, with two unpaired electrons and 84% of the atoms' spin on one Cr, it has 4 S at 2.26 to 2.49 Å and 2 Se at 2.66 Å, where Th had 4 S at 2.79 to 2.81 Å and 2 Se at 2.95 Å, and lies 0.5 Å off the site, and 2 Se atoms have moved 0.8 Å towards the defect's site, and two Se have formed a bond of 2.37 Å. At a charge of 0, with four unpaired electrons and 81% of the atoms' spin on one Cr, it has 4 S at 2.46 to 2.54 Å and 2 Se at 2.68 Å, where Th had 4 S at 2.79 to 2.81 Å and 2 Se at 2.95 Å, and lies 0.3 Å off the site. At a charge of −1, with three unpaired electrons and 92% of the atoms' spin on one Cr, it has 4 S at 2.53 to 2.56 Å and 2 Se at 2.75 Å, where Th had 4 S at 2.79 to 2.81 Å and 2 Se at 2.95 Å. At a charge of −2, with four unpaired electrons and 96% of the atoms' spin on one Cr, it has 4 S at 2.56 Å, where Th had 4 S at 2.79 to 2.81 Å and 2 Se at 2.95 Å (of which 2 Se are now 3.47 Å away), and lies 0.5 Å off the site.", "Formation energy, not settled: 1.45 eV with the Fermi level in mid-gap (0.52 eV at the valence-band top and −1.13 eV at the conduction-band bottom), under the conditions of growth that favour the defect most, with chemical potentials, counted from the elements at 0 K, of −1.80 eV for Cr and −6.11 eV for Th, in equilibrium with solid K₂ThS₃ from Alexandria, solid K₂ThSe₃ from Alexandria, solid K₂Se₂ from the Materials Project and solid KCrS₂ from the Materials Project. Where the energy is below zero, the defect would form until it had moved the Fermi level. These energies put the crystal 6 meV per atom above its competing phases of other formulas, which is within the functional's error, so it is taken as level with them, which narrows the chemical potentials' range or fixes them.", "At a charge of 0 the defect can capture an electron from the conduction-band bottom, which frees 2.55 eV. Its luminescence isn't settled, since its levels aren't, so these numbers are only for information. The atoms then move, by 6.3 amu^½ Å in mass-weighted distance, and give 1.06 eV to phonons, so the emission peaks at 1.49 eV. Of that relaxation, 0.23 eV is the correction for the cell's size, mostly for the ions' polarisation beyond it. The motion and its forces are only those within the cell. By the forces that set off that motion, the phonons' mean energy is 20 meV, and so the Huang–Rhys factor is 53. That makes the band 0.34 eV wide at half its height in the cold, and 0.57 eV at 300 K. The two states' parabolas cross 0.52 eV up, which is the classical barrier to capture without light. Any error in HSE06's gap passes into these energies.", "At a charge of 0 and −2 at least one starting structure didn't settle, or rearranged the whole cell, and is left out. Where Cr has a partly filled d or f shell, its levels are less sure, since r²SCAN misplaces such a shell. The spin isn't settled, since with two unpaired electrons the charge of 0 lies only about 0.12 eV higher than with four. Much of the conduction-band bottom lies on Th, whose 5f levels r²SCAN+rVV10 misplaces, so the defect's levels are less sure than usual."]}, "run_times": {"this_property": ["Our DFT code, r²SCAN single point, 2 runs (12 atoms): 9 s (3×3×3 k-mesh) and 28 s (108 k-points) on 4 vCPUs (Intel Xeon).", "Our DFT code, r²SCAN single point with band energies (12 atoms, 3×3×3 k-mesh, bands at 69 k-points): 14 s on 16 vCPUs (Intel Xeon).", "Our DFT code, r²SCAN single point with band energies, 2 runs (12 atoms): 16 s (3×3×3 k-mesh, bands at 10 k-points) and 23 s (4×4×4 k-mesh, bands at 4 k-points) on 4 vCPUs (Intel Xeon).", "Our DFT code, HSE06 single point with band energies (12 atoms, 20 k-points, bands at 1 k-point): 59 s on 16 vCPUs (Intel Xeon).", "Our DFT code, r²SCAN DFPT Γ-point phonons, permittivity and Born charges with their ground state (12 atoms, 3×3×3 k-mesh, further k-points of its own for the field's response): 19 s on 16 vCPUs (AMD EPYC).", "pydefect, finite-size charge corrections, 57 runs: 2 to 6 s each on 4 vCPUs, summing to 3.0 min.", "Its runs, timed or not, include those on the perfect crystal, and any on an element, but not those behind its hull of competing phases."]}}